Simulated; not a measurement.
{"formula": "Hf4WZn3", "space_group": "P4/mmm", "property": "plasma frequency and Fermi velocity", "method": {"name": "r²SCAN", "program": "The DFT code and BoltzTraP2 26.3.1", "known_error": "In our tests on 28 metals, its plasma frequencies missed the measured ones by 13% in the median and were mostly too high, most of all in the magnets Fe and FeSn, at 1.7 and 2.6 times the measured."}, "notes": ["BoltzTraP2 interpolated the bands from 360 irreducible k-points. The sums over the Fermi surface are at 300 K, without spin–orbit coupling. The plasma frequency is Drude's, unscreened. All electrons are taken to have one mean free path λ, which isn't calculated. Correlations that make electrons heavier are left out."], "structure": {"cell": {"a": 3.331, "c": 12.982}, "sites": [["Hf", "2g", 0, 0, 0.1216], ["Hf", "2g", 0, 0, 0.375], ["W", "1c", 0.5, 0.5, 0], ["Zn", "1d", 0.5, 0.5, 0.5], ["Zn", "2h", 0.5, 0.5, 0.251]], "relaxed_in": "r²SCAN", "starting_structure": "a calculated one from the Alexandria database"}, "values": {"plasma_frequency_eV": 3.33, "rms_fermi_velocity_1e5_m_per_s": 4.17, "resistivity_times_mean_free_path_1e-16_ohm_m2": 19.5, "lowest_plasma_frequency_eV": 1.96, "highest_plasma_frequency_eV": 3.83, "resistivity_times_mean_free_path_along_best_axis_1e-16_ohm_m2": 15.0, "resistivity_times_mean_free_path_along_worst_axis_1e-16_ohm_m2": 49.9}, "ground_state": {"method": "r²SCAN", "program": "dft", "energy_above_hull_meV_per_atom": 45, "magnetic_order": "none"}, "notes_on_the_results": {"notes": ["The plasma frequency is 3.83 eV in the ab plane and 1.96 along c, with a root mean square of 3.33. On their own k-mesh, these sums have 0.44 states per eV and atom at the Fermi level.", "The resistivity times λ is 15.0 × 10⁻¹⁶ Ω m² in the ab plane and 49.9 along c, with a harmonic mean of 19.5."]}, "run_times": {"this_property": ["r²SCAN single point with band energies, 2 runs (8 atoms, 288 k-points): 17 s (bands at 70 k-points) and 24 s (bands at 156 k-points) on 4 vCPUs (Intel Xeon).", "r²SCAN single point with band energies, 3 runs (8 atoms, 288 k-points): from 10 s (bands at 320 k-points) to 16 s (bands at 360 k-points) on 16 vCPUs (AMD EPYC), summing to 38 s.", "BoltzTraP2, band interpolation and Boltzmann transport, 3 runs (8 atoms, 6 bands): from 3 s (70 irreducible k-points) to 5 s (360 irreducible k-points) on 4 vCPUs (Intel Xeon), summing to 12 s.", "Together these used 14 vCPU-minutes."]}}